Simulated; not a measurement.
{"reaction": "Ru(CO)4(N2) → Ru(CO)4 + N2", "what": "Loss of N2 from tetracarbonyl(dinitrogen)ruthenium as a neutral molecule, in the gas", "ligands": {"CO": "carbonyl", "N2": "dinitrogen"}, "about": "Each species is calculated as one uncharged molecule in vacuum, in its lowest form found, whatever its form in a real solid, liquid or vapour. Molecules are chosen to fill series, and some have never been made.", "series": ["Loss of L from Ru(CO)4L as a neutral molecule, in the gas"], "method": {"program": "The DFT code, in Gaussian basis sets, with all electrons and scalar relativity (X2C).", "structures": "Shapes, conformers and spins were searched with the learned potential OrbMol-v2. The lowest few of each spin were then relaxed in PBE0-D3(BJ), which also gave the harmonic vibrations. That used x2c-TZVPPall on C and H, and the energies' basis on other atoms.", "energies": "Single points on those structures, each with a search for lower electronic states, in x2c-TZVPPall (quadruple zeta from K on) with added diffuse functions, and with no counterpoise correction. Open shells are unrestricted, and so is a singlet where that lowers it. Each species has the spin that is lowest in ωB97M-V, which is the main method. ωB97M(2) is a double hybrid. Its second-order term can fail badly for a partly filled d shell, above all in the first row.", "CCSD(T)": "On restricted Hartree–Fock orbitals, in x2c-TZVPPall, plus MP2's change on going to x2c-QZVPPall with added diffuse functions. Hf to Hg instead have cc-pwCVTZ-PP and cc-pwCVQZ-PP, with core potentials. The valence is correlated, with any shells just under it, and the rest is frozen. It isn't extrapolated to a complete basis.", "thermal_terms": "An ideal gas at 1 bar, of rigid rotors with PBE0-D3(BJ)'s unscaled harmonic vibrations. The entropy of modes under about 100 cm⁻¹ is damped by Grimme's formula. Only one conformer counts, so entropies and free energies of floppy molecules are rough. All the methods share these terms, and the spin–orbit shift.", "charges_and_bond_orders": "Intrinsic charges and spin populations come from the DFT code's own form of intrinsic atomic orbitals, and bond orders are Wiberg–Mayer indices in similar orbitals.", "spin_orbit_coupling": "Its shift is that of self-consistent two-component PBE0, in a triple-zeta basis with spin–orbit core potentials on heavy atoms. A light degenerate radical has its first-order lowering instead, and a free F, Cl or Br atom has its hydride's shift plus that lowering (an atom's from the DFT code's built-in PBE atom)."}, "check_against_measurements": "On 25 measured binding enthalpies of neutral ligands (mostly CO on transition metals, and amines and ethers on group 13), ωB97M-V is off by a mean of 13 kJ/mol (12%), and misses the marks that were set beforehand. Its changes between like molecules are 52% off, and 23 of the 27 clear ones have the right sign. The other methods' mean errors are PBE0-D3(BJ) 14% (a miss), r²SCAN-D4 17% (a miss), ωB97M(2) 27% (a miss), CCSD(T) 9.9% on 18. CCSD(T)'s leaves out 2 cases with a free Cu atom or opposed spins, withheld by a rule made after this check showed that such values can be far off.", "check_of_the_search": "Of 139 random reactions that were searched again, with 2.5 times the effort and other random starts, 0 of 263 species and 2 of 32 saddles came out over 4 kJ/mol lower. The largest fall in a barrier was 41 kJ/mol (13%). The reaction enthalpies moved by a mean of 0.1 kJ/mol (0.04%). That leaves out 1 whose repeat hadn't ended.", "products_less_reactants": {"enthalpy_at_298_K_kJ_per_mol": {"ωB97M-V": 28.9, "PBE0-D3(BJ)": 36.1, "r²SCAN-D4": 42.7, "ωB97M(2)": 38.4, "CCSD(T)": 26.4}, "agreement": "The 5 values agree on its sign. They span 16 kJ/mol, or 56% of ωB97M-V's.", "its_parts_kJ_per_mol": {"ωB97M-V electronic energy": 33.8, "spin–orbit shift": 0.0, "PBE0-D3(BJ) zero-point energy": -6.9, "heating to 298 K": 2.0}, "PBE0-D3(BJ)_entropy_at_298_K_J_per_mol_K": 149, "ωB97M-V_Gibbs_energy_at_1_bar_kJ_per_mol": {"298 K": -16, "500 K": -46, "700 K": -76}, "D3(BJ)_dispersion's_part_of_PBE0's_value_kJ_per_mol": 9.6}, "the_broken_bond_in_PBE0-D3(BJ)": {"ligand": "N2", "distances_Å": {"Ru–N": 2.043}, "bond_order": 0.42, "relaxed_force_constant_N_per_m": 151, "ligand's_intrinsic_charge_e": 0.02, "ligand's_Bader_charge_e": -0.09, "electronic_energy_to_part_the_unrelaxed_fragments_kJ_per_mol": 113, "their_relaxation_afterwards_kJ_per_mol": {"the rest": -71, "the ligand": 0}}, "ceilings_on_the_rate": {"method": "A rough ceiling, as no path was searched: the equilibrium constant, times the rate at which the two products would rejoin if every collision of hard spheres 5 Å across did so, and at most kT/h. A barrier to rejoining, a change of spin or the need to line up makes the real rate lower, perhaps by powers of ten. It's the forward rate alone, in the high-pressure limit, so a small molecule at a reactor's pressure can be far slower, and a surface far faster. The rates aren't checked against measurements, and an error of 10 kJ/mol changes one 8-fold at 300 °C. The methods share their entropies, whose error can be tenfold too, and isn't in the spread.", "200 °C": "In every method it's at the cap that kT/h sets, 10^13.0 per s, so the energies don't limit it.", "300 °C": "In every method it's at the cap that kT/h sets, 10^13.1 per s, so the energies don't limit it.", "400 °C": "In every method it's at the cap that kT/h sets, 10^13.1 per s, so the energies don't limit it."}, "species": [{"species": "Ru(CO)4(N2)", "name": "tetracarbonyl(dinitrogen)ruthenium", "formula": "C4N2O4Ru", "spin": "singlet", "spins_tried": ["singlet", "triplet"], "starts_relaxed": {"by the learned potential": 21, "by DFT, until clearly higher": 4}, "in_PBE0-D3(BJ)": {"bonds_to_the_centre": [{"ligand": "CO", "count": 3, "distances_Å": {"Ru–C": 1.948}, "bond_order": 0.78, "relaxed_force_constant_N_per_m": 217, "ligand's_intrinsic_charge_e": -0.17}, {"ligand": "CO", "count": 1, "distances_Å": {"Ru–C": 1.881}, "bond_order": 0.99, "relaxed_force_constant_N_per_m": 318, "ligand's_intrinsic_charge_e": -0.04}, {"ligand": "N2", "count": 1, "distances_Å": {"Ru–N": 2.043}, "bond_order": 0.42, "relaxed_force_constant_N_per_m": 151, "ligand's_intrinsic_charge_e": 0.02}], "angles_degrees": {"C–Ru–C": [89, 120], "C–Ru–N": [91, 180]}, "centre's_charge_e": {"intrinsic": 0.51, "Bader": 0.76}, "dipole_moment_D": 1.09, "highest_filled_level_eV": -6.94, "orbital_gap_eV": 5.18, "zero_point_energy_kJ_per_mol": 107.9, "entropy_at_298_K_J_per_mol_K": 451, "strongest_harmonic_infrared_bands_[cm⁻¹,km/mol]": [[613, 160], [2093, 2687], [2116, 404], [2180, 440], [2405, 136]], "atoms_Å": "Ru 0.000 0.000 0.000; C -0.498 1.312 1.351; O -0.750 2.077 2.155; C 0.739 0.589 -1.703; O 1.209 0.931 -2.682; C -0.184 -1.902 0.375; O -0.253 -3.014 0.610; C 1.739 -0.047 0.715; O 2.790 -0.076 1.148; N -1.889 0.051 -0.777; N -2.901 0.079 -1.193"}}, {"species": "Ru(CO)4", "name": "tetracarbonylruthenium", "formula": "C4O4Ru", "spin": "singlet", "spins_tried": ["singlet", "triplet"], "starts_relaxed": {"by the learned potential": 22, "by DFT, until clearly higher": 2}, "in_PBE0-D3(BJ)": {"bonds_to_the_centre": [{"ligand": "CO", "count": 2, "distances_Å": {"Ru–C": 1.939}, "bond_order": 0.83, "relaxed_force_constant_N_per_m": 220, "ligand's_intrinsic_charge_e": -0.02}, {"ligand": "CO", "count": 2, "distances_Å": {"Ru–C": 1.909}, "bond_order": 0.94, "relaxed_force_constant_N_per_m": 242, "ligand's_intrinsic_charge_e": -0.09}], "angles_degrees": {"C–Ru–C": [92, 141, 168]}, "centre's_charge_e": {"intrinsic": 0.21, "Bader": 0.61}, "dipole_moment_D": 0.98, "highest_filled_level_eV": -6.85, "orbital_gap_eV": 3.72, "zero_point_energy_kJ_per_mol": 86.2, "entropy_at_298_K_J_per_mol_K": 409, "strongest_harmonic_infrared_bands_[cm⁻¹,km/mol]": [[395, 57], [592, 73], [613, 57], [2081, 1860], [2114, 2172]], "atoms_Å": "Ru 0.000 0.000 0.000; C -1.089 0.712 1.438; O -1.777 1.059 2.270; C 1.419 -0.431 1.202; O 2.346 -0.505 1.862; C -0.561 1.379 -1.195; O -0.722 2.298 -1.850; C 0.827 -1.002 -1.440; O 1.247 -1.646 -2.273"}}, {"species": "N2", "name": "nitrogen", "formula": "N2", "smiles": "N#N", "spin": "singlet"}], "run_times": ["search over shapes, conformers and spins, with the learned potential OrbMol-v2, 3 runs (2 to 11 atoms): 12 to 61 s each on 4 vCPUs (AMD EPYC).", "PBE0-D3(BJ) relaxations and vibrations, in the DFT code (11 atoms): 652 s on 8 vCPUs (AMD EPYC).", "single points in four functionals, with PBE0's charges and bond orders, in the DFT code (11 atoms): 100 s on 8 vCPUs (AMD EPYC).", "PBE0-D3(BJ) relaxations and vibrations, in the DFT code, 2 runs (2 to 9 atoms): 4 to 430 s each on 4 vCPUs (AMD EPYC).", "single points in four functionals, with PBE0's charges and bond orders, in the DFT code, 3 runs (2 to 9 atoms): 9 to 379 s each on 4 vCPUs (AMD EPYC, Intel Xeon).", "PBE0-D3(BJ) relaxation along soft imaginary modes, and vibrations, in the DFT code (9 atoms): 1,158 s on 4 vCPUs (Intel Xeon).", "PBE0 single points without and with spin–orbit coupling, in the DFT code, 3 runs (2 to 11 atoms): 3 to 28 s each on 4 vCPUs (AMD EPYC, Intel Xeon).", "CCSD(T) in a triple-zeta basis, and MP2 in a quadruple-zeta one, in the DFT code, 2 runs (9 to 11 atoms): 117 to 336 s each on 16 vCPUs (AMD EPYC).", "CCSD(T) in a triple-zeta basis, and MP2 in a quadruple-zeta one, in the DFT code (2 atoms): 3 s on 4 vCPUs (AMD EPYC).", "PBE0-D3(BJ) single points of the two unrelaxed fragments, in the DFT code (9 atoms): 24 s on 4 vCPUs (AMD EPYC)."]}